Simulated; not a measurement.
{"formula": "LaAu2Si2", "space_group": "I4/mmm", "property": "surface energy and work function", "of": {"face": "(0 0 1)", "terminations": ["Si, with La at 1.18 Å beneath it as cut", "2 Au, with Si at 1.38 Å beneath it as cut"]}, "method": {"name": "r²SCAN on a slab", "program": "dft", "known_error": "In our r²SCAN tests, work functions were 0.2 eV too low on average and up to 0.7 (37 faces of 16 crystals), and five elements' mean surface energies within 21% of measurement; compounds' are untested."}, "notes": ["The surface stress is rough: in our test on one face of a metal, it went from 0.8 to 1.9 N/m with the mesh and the thickness.", "The cut breaks 20.9 Au–Si (2.58 Å) and 20.9 La–Au (3.37 Å) bonds per nm², for the two new faces together.", "The slab's two sides differ, so its energy and stress are their means, and any pair of numbers is in the order of the terminations.", "The slab is bare and stoichiometric. A learned potential (PET-OMat) chose its cut and starting positions, from which r²SCAN relaxed it, with its middle held. A reconstruction may have been missed, and no other thickness was tried.", "The values leave out spin–orbit coupling."], "caution": "Some of these results are doubtful; see the notes after them.", "structure": {"cell": {"a": 4.374, "c": 10.238}, "sites": [["La", "2a", 0, 0, 0], ["Au", "4d", 0, 0.5, 0.25], ["Si", "4e", 0, 0, 0.3844]], "relaxed_in": "r²SCAN", "starting_structure": "a measured one from the Crystallography Open Database", "slab": {"atoms": 15, "thickness_A": 15.4, "surface_cell": {"a": 4.37, "b": 4.37, "gamma": 90.0}}}, "values": {"mean_surface_energy_J_per_m2": 1.31, "work_function_eV": [4.79, 4.2], "mean_tensile_surface_stress_averaged_over_directions_N_per_m": 0.5, "outer_atoms_move_out_from_slab_middle_A": [{"Si": -0.08}, {"Au": -0.24}]}, "ground_state": {"method": "r²SCAN", "program": "dft", "energy_above_hull_meV_per_atom": 0, "magnetic_order": "none"}, "notes_on_the_results": {"notes": ["The final run, on a finer mesh than the relaxation's, leaves forces of up to 0.11 eV/Å, so the moves are rough.", "Another cut of this face gives 1.16 J/m².", "Another cut of this face gives 1.47 J/m²."]}, "run_times": {"this_property": ["The learned potential PET-OMat, first guess at the structure, which DFT may not use (5 atoms): 7 s on 4 vCPUs (AMD EPYC).", "The learned potential PET-OMat, screening and relaxations of candidate slabs, 3 runs (at most 112 atoms): from 26 s (1 face) to 99 s (12 faces) on 16 vCPUs, summing to 2.8 min.", "r²SCAN relaxation in a fixed cell, 6 runs (cell with vacuum): from 19 s (15 atoms, 81 k-points, 6 steps) to 1.8 min (40 atoms, 36 k-points, 6 steps) on 16 vCPUs (AMD EPYC), summing to 6.4 min.", "r²SCAN single point, 8 runs: from 22 s (10 atoms, 1,053 k-points) to 72 s (30 atoms, 91 k-points, cell with vacuum) on 16 vCPUs (AMD EPYC), summing to 5.5 min.", "r²SCAN single point, 4 runs: from 13 s (5 atoms, 13×13×13 k-mesh) to 62 s (5 atoms, 2,275 k-points) on 4 vCPUs (AMD EPYC), summing to 2.6 min.", "Together these used 4.1 vCPU-hours.", "These runs were for 6 cuts of its faces together."]}}